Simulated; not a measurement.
{"series": "Capture at the (-2/-3) level of Be_Al in wurtzite AlN, alone and with a neighbouring defect", "what_changes": "the neighbour", "about": "These values are gathered from the members' own records, and the series may have further members that aren't given here. A pair of members is compared in the methods that have both. The methods disagree on it if two put it in opposite orders, each by more than any stated margin, and it's otherwise too close to tell if one is within that margin. Signs are counted likewise. A percentage is null where the mean size is within the margin. Agreement between methods doesn't show that they're right.", "quantities": [{"quantity": "the level above the valence band, in eV", "methods_and_checks": ["DFT, in supercells of 120 to 224 sites, with the screened hybrid HSE06, r²SCAN with 1/ε∞ of exact exchange (DD-r²SCAN), the middle-range hybrid HISS and plain r²SCAN. Each has its own band edges and its own curves, along the line between the two charges' minima. A small v is a vacancy. HSE06's levels passed their lab check, missing 55 measured ones, mostly in Si, Ge and GaN, by 0.13 eV on average (10% of the gap), while HISS's and r²SCAN's failed it. HSE06's differences within a host missed by 0.14 eV, nearly their own mean size, its only three in oxides were about 0.4 eV too shallow, and no gate oxide or silicon nitride was checked."], "members": [{"member": "Be_Al–v_Al", "note": "Its own record has further notes.", "HSE06": 2.82, "DD-r²SCAN": 3.39, "HISS": 3.34, "r²SCAN": 2.35}, {"member": "Be_Al–Li_Al", "note": "Its own record has further notes.", "HSE06": 2.79, "DD-r²SCAN": 3.36, "HISS": 3.32, "r²SCAN": 2.27}], "agreement": {"margin": 0.03, "all methods": {"on_each_member's_sign": {"agree": 2, "disagree": 0}, "on_each_pair's_order": {"agree": 0, "disagree": 0, "too_close_to_tell": 1}}, "DD-r²SCAN against HSE06": {"on_each_member's_sign": {"agree": 2, "disagree": 0}, "on_each_pair's_order": {"agree": 0, "disagree": 0, "too_close_to_tell": 1}, "mean_difference": 0.57, "mean_absolute_difference_as_percent_of_the_mean_size": 20.3, "mean_absolute_difference_in_changes_between_members_as_percent_of_their_mean_size": null}, "HISS against HSE06": {"on_each_member's_sign": {"agree": 2, "disagree": 0}, "on_each_pair's_order": {"agree": 0, "disagree": 0, "too_close_to_tell": 1}, "mean_difference": 0.525, "mean_absolute_difference_as_percent_of_the_mean_size": 18.7, "mean_absolute_difference_in_changes_between_members_as_percent_of_their_mean_size": null}, "r²SCAN against HSE06": {"on_each_member's_sign": {"agree": 2, "disagree": 0}, "on_each_pair's_order": {"agree": 0, "disagree": 0, "too_close_to_tell": 1}, "mean_difference": -0.495, "mean_absolute_difference_as_percent_of_the_mean_size": 17.6, "mean_absolute_difference_in_changes_between_members_as_percent_of_their_mean_size": null}}}, {"quantity": "the mean of the two charges' relaxation energies, in eV", "methods_and_checks": ["DFT, in supercells of 120 to 224 sites, with the screened hybrid HSE06, r²SCAN with 1/ε∞ of exact exchange (DD-r²SCAN), the middle-range hybrid HISS and plain r²SCAN. Each has its own band edges and its own curves, along the line between the two charges' minima. A small v is a vacancy. These missed their lab check: 20 in HSE06, mostly in GaN, were too large by 0.17 eV on average (53% of their mean), as an offset and not a factor, though changes within a host were good to 28%."], "members": [{"member": "Be_Al–v_Al", "note": "Its own record has further notes. In HSE06, DD-r²SCAN, HISS and r²SCAN Be_Al–v_Al(-3) changes its electronic state on the way to the conduction band, probably as its remaining hole hops to the carrier's atom.", "HSE06": 0.76, "DD-r²SCAN": 0.85, "HISS": 0.91, "r²SCAN": 0.58}, {"member": "Be_Al–Li_Al", "note": "Its own record has further notes.", "HSE06": 0.91, "DD-r²SCAN": 0.98, "HISS": 1.04, "r²SCAN": 0.79}], "agreement": {"margin": 0.03, "all methods": {"on_each_member's_sign": {"agree": 2, "disagree": 0}, "on_each_pair's_order": {"agree": 1, "disagree": 0}}, "DD-r²SCAN against HSE06": {"on_each_member's_sign": {"agree": 2, "disagree": 0}, "on_each_pair's_order": {"agree": 1, "disagree": 0}, "mean_difference": 0.08, "mean_absolute_difference_as_percent_of_the_mean_size": 9.6, "mean_absolute_difference_in_changes_between_members_as_percent_of_their_mean_size": 13.3}, "HISS against HSE06": {"on_each_member's_sign": {"agree": 2, "disagree": 0}, "on_each_pair's_order": {"agree": 1, "disagree": 0}, "mean_difference": 0.14, "mean_absolute_difference_as_percent_of_the_mean_size": 16.8, "mean_absolute_difference_in_changes_between_members_as_percent_of_their_mean_size": 13.3}, "r²SCAN against HSE06": {"on_each_member's_sign": {"agree": 2, "disagree": 0}, "on_each_pair's_order": {"agree": 1, "disagree": 0}, "mean_difference": -0.15, "mean_absolute_difference_as_percent_of_the_mean_size": 18.0, "mean_absolute_difference_in_changes_between_members_as_percent_of_their_mean_size": 40.0}}}, {"quantity": "the classical barrier to capturing an electron, in eV, where the level is in the gap and the curves give one under 2.5", "methods_and_checks": ["DFT, in supercells of 120 to 224 sites, with the screened hybrid HSE06, r²SCAN with 1/ε∞ of exact exchange (DD-r²SCAN), the middle-range hybrid HISS and plain r²SCAN. Each has its own band edges and its own curves, along the line between the two charges' minima. A small v is a vacancy. These missed their lab check: half of 16 in HSE06 were 0.12 to 2.3 eV where the measured activation energy is under 0.09, so a high one doesn't show that the real capture is slow."], "members": [{"member": "Be_Al–v_Al", "note": "Its own record has further notes. HSE06's, DD-r²SCAN's and HISS's rest on an extended curve. In HSE06, DD-r²SCAN and HISS Be_Al–v_Al(-3) changes its electronic state on the way to the conduction band, probably as its remaining hole hops to the carrier's atom.", "HSE06": 1.2, "DD-r²SCAN": 1.74, "HISS": 1.53}, {"member": "Be_Al–Li_Al", "note": "Its own record has further notes."}]}, {"quantity": "the classical barrier to capturing a hole, in eV, where the level is in the gap and the curves give one under 2.5", "methods_and_checks": ["DFT, in supercells of 120 to 224 sites, with the screened hybrid HSE06, r²SCAN with 1/ε∞ of exact exchange (DD-r²SCAN), the middle-range hybrid HISS and plain r²SCAN. Each has its own band edges and its own curves, along the line between the two charges' minima. A small v is a vacancy. These missed their lab check: half of 16 in HSE06 were 0.12 to 2.3 eV where the measured activation energy is under 0.09, so a high one doesn't show that the real capture is slow."], "members": [{"member": "Be_Al–v_Al", "note": "Its own record has further notes. HSE06's and HISS's rest on an extended curve."}, {"member": "Be_Al–Li_Al", "note": "Its own record has further notes. HSE06's, DD-r²SCAN's and HISS's rest on an extended curve."}]}]}